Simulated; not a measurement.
{"formula": "Np2O2IBr", "space_group": "P4mm", "property": "refractive index and optical absorption", "method": {"name": "r²SCAN+rVV10 by independent particles, moved to HSE06's gap, without excitons, local fields, phonons or spin–orbit coupling", "program": "dft", "known_error": "We have no test on magnets, and in our tests on 54 other crystals with direct gaps over 1.2 eV, it missed the refractive index measured below the gap by 3% on average."}, "notes": ["Spin–orbit coupling, which is left out, splits a partly filled f shell, and may change the gap and this spectrum markedly.", "The onsets share the error of HSE06's gap. We have no test on such magnets, and in our tests on four magnetic dioxides of actinides HSE06 missed the measured gap by 0.3 eV on average.", "The remaining notes are on the crystal's structure and ground state.", "A partly filled 5f shell has several states in r²SCAN, and a calculation can end in one that is up to 0.1 eV per atom above the lowest, with another gap and another ranking of the magnetic orders.", "The ground state's moments on neptunium are the spins alone, without the orbital moments that spin–orbit coupling brings. The real moments on neptunium, and their order, may be quite different, or they may vanish.", "r²SCAN puts the filled 5f levels of neptunium too high and the empty ones too low, so the real gap may be much wider than r²SCAN's, as it was by 1.5 to 2 eV in our tests of three dioxides.", "r²SCAN+rVV10 can choose the wrong magnetic order, or give one to a crystal that really has none."], "caution": "Some of these results are doubtful; see the notes after them.", "structure": {"cell": {"a": 4.024, "c": 8.408}, "sites": [["Np", "1a", 0, 0, 0], ["Np", "1b", 0.5, 0.5, 0.2895], ["O", "2c", 0.5, 0, 0.1466], ["I", "1a", 0, 0, 0.5064], ["Br", "1b", 0.5, 0.5, 0.8245]], "relaxed_in": "r²SCAN+rVV10", "starting_structure": "a calculated one from the Open Quantum Materials Database"}, "values": {"refractive_index_at_long_wavelengths": 2.24, "electronic_permittivity": 5.01, "refractive_index_at_589_nm": 2.37, "refractive_index_at_589_nm_by_polarisation": {"across c": 2.43, "along c": 2.24}, "birefringence_at_long_wavelengths": 0.14, "birefringence_at_589_nm": 0.191, "abbe_number": null, "onset_of_direct_absorption_at_1_per_μm_eV": 2.73, "onset_above_band_gap_eV": 0.44, "onset_of_direct_absorption_at_10_per_μm_eV": 2.97, "direct_absorption_at_589_nm_per_μm": 0, "efficiency_of_an_ideal_solar_cell_0.5_μm_thick_by_direct_absorption_percent": 6.7}, "ground_state": {"method": "r²SCAN+rVV10", "program": "dft", "energy_above_hull_meV_per_atom": 0, "magnetic_order": "ferromagnetic", "kind_of_order_is_decided_in_this_method": false}, "notes_on_the_results": {"notes": ["Every transition is moved up by 1.45 eV, which makes the least direct gap 2.72 eV, as in HSE06. The band gap in HSE06 is 2.30 eV, and without phonons nothing is absorbed between the two.", "The transition across r²SCAN+rVV10's least direct gap, at A, is weak: its Kane energy 2|p|²/m is 0.04 eV, as a mean over polarisations (0.05 across c and 0.00 along c). The first transition at that point whose mean Kane energy is 1 eV or more lies 2.56 eV higher.", "Some polarisation reaches 1 per μm at 2.72 eV, and at 2.86 eV all of them do, a spread of 0.13 eV. By axis, it is first reached at 2.73 eV across c and 2.85 eV along c.", "Up to 10 eV, the mean ε₂, smoothed by 0.1 eV, has a peak of 3.1 at 3.4 eV.", "The mean index rises by 0.1661 from 656 to 486 nm, for an Abbe number of 8.2, which doesn't count, since the crystal absorbs at or near those wavelengths.", "Sunlight (AM1.5G) offers 9.0 mA/cm² above the band gap of 2.30 eV, of which a film 500 nm thick on a mirror, with no reflection at its front, absorbs 3.7 by direct transitions. With only the radiative loss of a perfect absorber with that gap, a film's efficiency would be 6.7%. With so indirect a gap a real film also absorbs with a phonon's help, as silicon does, and could be far more efficient. That is as uncertain as the absorption near the edge.", "The shift exceeds the gap that it corrects, so the strength of the absorption near the edge is uncertain. Where that absorption is strong, the index is uncertain too, even at long wavelengths. In a magnet one shift for all transitions is crude, and those within an ion's own shell, which colour many such crystals, are missing. Its magnetic order, with its orbitals, has less symmetry than the given structure, and so adds to any difference between polarisations. Domains, or warmth, would average that part out. Local fields would lower the index and the absorption most for light polarised perpendicular to its layers. In our tests on four layered semiconductors, that index less the one within the layers was 0.2 to 0.6 too high, so a large birefringence may be half the real one, and a small one many times too small or of the wrong sign. With Np, spin–orbit coupling could lower the edge by anything from almost nothing to about 1.2 eV, and no value from this spectrum is corrected for that. If p, d or f levels of Np and I form a band edge, spin–orbit coupling mixes them, which can brighten a weak or forbidden transition, though not one that parity forbids, and can shrink the spread between polarisations. r²SCAN+rVV10 misplaces the f levels of Np, so the transitions from or to them are unreliable.", "The order of its spins splits polarisations that the given structure makes alike, so the spread of the onsets is unsure, and the birefringence may owe something to that order.", "The remaining notes are on the crystal's structure and ground state.", "A distortion to a lower symmetry strains the crystal by up to 0.2% and shifts atoms by up to 0.03 Å, which is averaged out in the structure that is given."]}, "run_times": {"this_property": ["HSE06 single point with band energies, 2 runs (6 atoms, 60 k-points, bands at 8 k-points, spin-polarised): 2.3 to 3.4 min each on 16 vCPUs (AMD EPYC).", "PBEsol+U single point, with its SCF unconverged (6 atoms, 18 k-points, spin-polarised): 40 s on 4 vCPUs (Intel Xeon).", "PBEsol+U single point, 2 runs (6 atoms, 18 k-points, spin-polarised): 7 to 68 s each on 4 vCPUs (Intel Xeon).", "PBEsol+U search for the lowest filling of the orbitals (6 atoms, 18 k-points, spin-polarised, light settings): 1.7 min on 4 vCPUs (Intel Xeon).", "r²SCAN+rVV10 single point with independent-particle optics, 2 runs (6 atoms, 288 k-points, spin-polarised): 81 s (1 k-point for the optics, 34 empty bands) and 4.7 min (51 empty bands, k·p interpolation between the k-points) on 16 vCPUs (AMD EPYC).", "Together these used 3.4 vCPU-hours."]}}